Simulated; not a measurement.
{"formula": "ZnNiTiO(PO4)2", "space_group": "Pnma", "property": "relaxed structure and formation energy", "method": {"name": "r²SCAN+U (U = 2.4 eV on Ni and 1.4 eV on Ti)", "program": "dft", "known_error": "On oxides and halides with a U in our tests, it missed measured formation enthalpies by 0.03 eV per atom and volumes by 1% on average. Its competing phases and elements may have used any of our builds. Put on one zero, their energies agreed within 0.13 meV per atom in nine of ten, but about one magnetic run in fifty ended in another state."}, "notes": ["A learned potential took the relaxation's first steps, and DFT finished it. No distortion of lower symmetry was looked for, except any that an order of spins or orbitals brings, so the crystal may be unstable against one.", "The hull is built from a list of measured and predicted phases of these elements, in the same method. Most of those were relaxed by a learned potential and then loosely by DFT, which in a few left the potential's cell as it was.", "The energies of the metals with a U, and of O₂, F₂ and Cl₂, each have a shift that is fitted to measured formation enthalpies.", "A label such as P1 counts that element's sites, in the structure's order.", "The formation energy is relative to hcp Zn, Ni's fitted energy, Ti's fitted energy, black P (measured enthalpies usually start from red P or else from white P, which lies higher) and O₂'s fitted energy.", "In our tests on oxides of divalent Mn or Ni, the gap in r²SCAN with a U was mostly too narrow, by up to 1.8 eV.", "r²SCAN+U can choose the wrong magnetic order, or give one to a crystal that really has none."], "caution": "Some of these results are doubtful; see the notes after them.", "values": {"formation_energy_eV_per_atom": -2.404, "energy_above_hull_meV_per_atom": 44, "band_gap_eV": 3.69, "gap_is_direct": false, "least_direct_gap_eV": 3.84, "density_g_per_cm3": 3.84, "volume_Å3_per_atom": 11.67, "magnetic_order": "ferromagnetic", "kind_of_order_is_decided_in_this_method": false, "net_moment_μB_per_formula_unit": 2.0, "dimensions_of_bonding": 3, "is_polar": false, "nearest_neighbours_Å": {"P–O": 1.51, "Ti–O": 1.72, "Zn–O": 1.97, "Ni–O": 2.0}, "neighbours": {"Zn": "5 O (1 at 1.97, 2 at 2.09 and 2 at 2.50 Å) [distorted ZnO₅ square pyramid]", "Ni": "6 O (2 at 2.00, 2 at 2.03 and 2 at 2.12 Å) [NiO₆ octahedron, angles 79 to 101°]", "Ti": "6 O (5 at 1.72 to 1.95 and 1 at 2.42 Å) [TiO₆ octahedron, uneven bonds, angles 68 to 103°]", "P1 and P2": "4 O at 1.51 to 1.56 Å", "O1 and O4": "1 P at 1.51 to 1.54 Å and 1 Ti at 1.91 to 1.95 Å (P–O–Ti 103 to 177°)", "O2": "1 Ti at 1.72 Å and 2 Ni at 2.00 Å", "O3": "1 P at 1.55 Å, 1 Zn at 1.97 Å (P–O–Zn 151°) and 1 Ti at 2.42 Å", "O5": "1 P at 1.53 Å and 2 Ni at 2.03 Å", "O6": "1 P at 1.53 Å, 1 Ti at 1.95 Å (P–O–Ti 129°) and 1 Zn at 2.50 Å", "O7": "1 P at 1.56 Å, 1 Zn at 2.09 Å and 1 Ni at 2.12 Å"}, "shortest_distances_of_other_pairs_Å": {"Ni–Ni": 3.08, "Ni–Ti": 3.37, "Zn–Ni": 3.58, "Zn–Ti": 3.9}, "lowest_mixture_of_other_formulas": [{"formula": "NiTi2O2(PO4)2", "space_group": "P2_1/c", "share_of_atoms": 0.536, "formation_energy_eV_per_atom": -2.706, "structure_is_from": "the Materials Project"}, {"formula": "Zn3(PO4)2", "space_group": "C2/c", "share_of_atoms": 0.309, "formation_energy_eV_per_atom": -2.224, "structure_is_from": "the Materials Project"}, {"formula": "Ni3(PO4)2", "space_group": "P2_1/c", "share_of_atoms": 0.155, "formation_energy_eV_per_atom": -1.996, "structure_is_from": "the Materials Project"}], "energy_above_that_mixture_meV_per_atom": 44}, "structure": {"cell": {"a": 14.122, "b": 6.168, "c": 7.504}, "sites": [["Zn", "4c", 0.2094, 0.25, 0.1738], ["Ni", "4a", 0, 0, 0], ["Ti", "4c", 0.112, 0.25, 0.6604], ["P", "4c", 0.3023, 0.25, 0.5924], ["P", "4c", 0.4315, 0.25, 0.1443], ["O", "4c", 0.0092, 0.25, 0.4943], ["O", "4c", 0.046, 0.25, 0.8529], ["O", "4c", 0.2329, 0.25, 0.432], ["O", "4c", 0.2392, 0.25, 0.7603], ["O", "4c", 0.4768, 0.25, 0.3292], ["O", "8d", 0.1367, 0.5583, 0.6227], ["O", "8d", 0.1401, 0.535, 0.0974]], "relaxed_in": "r²SCAN+U (U = 2.4 eV on Ni and 1.4 eV on Ti)", "before_relaxation": {"source": "a calculated one from the Alexandria database", "space_group": "Pnma", "cell": {"a": 14.343, "b": 6.215, "c": 7.686}, "sites": [["Zn", "4c", 0.2017, 0.25, 0.1782], ["Ni", "4a", 0, 0, 0], ["Ti", "4c", 0.1091, 0.25, 0.6621], ["P", "4c", 0.2993, 0.25, 0.5855], ["P", "4c", 0.4352, 0.25, 0.1463], ["O", "4c", 0.0106, 0.25, 0.4937], ["O", "4c", 0.0439, 0.25, 0.8525], ["O", "4c", 0.2304, 0.25, 0.4286], ["O", "4c", 0.2374, 0.25, 0.7513], ["O", "4c", 0.4828, 0.25, 0.327], ["O", "8d", 0.1317, 0.5573, 0.6269], ["O", "8d", 0.1417, 0.5368, 0.0905]]}}, "notes_on_the_results": {"notes": ["Through its 5 O, Zn shares an edge with 1 P, and corners with 2 Ni, 3 Ti and 3 P. Through its 6 O, Ni shares edges with 2 Ni, and corners with 2 Zn, 2 Ti and 4 P. Through its 6 O, Ti shares an edge with 1 P, and corners with 3 Zn, 2 Ni and 3 P. Through its 4 O, P1 shares an edge with 1 Ti, and corners with 3 Zn and 2 Ni. Through its 4 O, P2 shares an edge with 1 Zn, and corners with 2 Ni and 3 Ti.", "No other structure of this formula was found to lie lower.", "The magnetic order is undecided, since the lowest states are too close to rank with confidence.", "Occupations of the d shells' natural orbitals, out of 1 for each spin, with U = 2.4 eV on Ni and 1.4 eV on Ti: Ni, majority 1.00 × 3, 0.99 × 2 and minority 1.00, 0.99 × 2, 0.14, 0.11; Ti, majority 0.30, 0.26, 0.21, 0.20, 0.14 and minority 0.29, 0.26, 0.21, 0.16, 0.13.", "The band gap runs from the top of the valence bands at the zone-boundary point k = (0.5, 0, 0.5) in the majority spin to the bottom of the conduction bands at a point near k = (0.08, 0.37, 0.04) in the other. The least direct gap within one spin lies at a point near k = (0, 0.27, 0). Here k is in the reciprocal axes of the conventional cell."]}, "run_times": {"relaxation_and_ground_state": ["The learned potential PET-OMat, first guess at the structure, which DFT may not use (56 atoms): 20 s on 4 vCPUs (AMD EPYC).", "r²SCAN+U single point, 20 runs (spin-polarised): from 10 s (56 atoms, 16 k-points, light settings) to 3.0 min (112 atoms, 12 k-points, light settings) on 16 vCPUs, summing to 22 min.", "r²SCAN+U single point (56 atoms, 18 k-points, light settings): 31 s on 4 vCPUs (Intel Xeon).", "r²SCAN+U relaxation (56 atoms, 18 k-points, spin-polarised, 9 steps): 2.1 min on 16 vCPUs (Intel Xeon).", "r²SCAN+U single point with band energies, 2 runs (56 atoms, 60 k-points, spin-polarised): 64 s (bands at 18 k-points) and 2.8 min (bands at 37 k-points) on 16 vCPUs (Intel Xeon).", "Together these used 7.5 vCPU-hours."]}}